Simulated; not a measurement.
{"formula": "LaB3O6", "space_group": "C2/c", "property": "point defect", "of": {"defect": "C on O's site", "site": ["O", "8f", 0.1029, 0.3123, 0.9893]}, "method": {"name": "r²SCAN supercell at one k-point, searched from several starting structures in PBEsol, relaxed in VASP, given its energies by single points in our DFT code, corrected for its size, and set against HSE06's band edges", "program": "VASP 6.6.1 for the supercells' structures, with our DFT code for their energies, our DFT code for the band edges and the permittivity, and pydefect 0.10.1 for the correction", "known_error": "Twenty-four acceptors' levels were 0.26 eV from measured ones on average, and mostly too deep; formation energies were 0.5 eV off for Schottky and Frenkel pairs, nearly all in halides, and a like calculation of neutral oxygen vacancies was 0.8 eV off. All those tests but the oxygen vacancies' had VASP's energies for the supercells, and not our DFT code's. The cells weren't relaxed again in our DFT code, which would usually change the energies only slightly. A capture's relaxation and emission peak are more sensitive to that."}, "notes": ["The remaining notes are on the crystal's structure and ground state.", "The gap in r²SCAN is typically 20 to 30% too narrow, by our tests."], "caution": "Some of these results are doubtful; see the notes after them.", "structure": {"cell": {"a": 9.943, "b": 8.177, "c": 6.515, "beta": 127.09}, "sites": [["La", "4e", 0, 0.1994, 0.25], ["B", "4e", 0, 0.7784, 0.25], ["B", "8f", 0.2264, 0.4304, 0.08], ["O", "8f", 0.1029, 0.3123, 0.9893], ["O", "8f", 0.1062, 0.1142, 0.7163], ["O", "8f", 0.2012, 0.4162, 0.4957]], "relaxed_in": "r²SCAN", "starting_structure": "a measured one from the Crystallography Open Database"}, "values": {"host_band_gap_eV": 7.39, "stable_charges": null, "transition_levels": [{"charges": "+4/+2", "above_valence_band_eV": 1.52, "below_conduction_band_eV": 5.87}, {"charges": "+2/+1", "above_valence_band_eV": 2.92, "below_conduction_band_eV": 4.47}, {"charges": "+1/0", "above_valence_band_eV": null, "below_conduction_band_eV": null}, {"charges": "0/-1", "above_valence_band_eV": null, "below_conduction_band_eV": null}, {"charges": "-1/-2", "above_valence_band_eV": 4.04, "below_conduction_band_eV": 3.35}], "formation_energy_with_fermi_level_at_valence_band_top_eV": {"+4": -4.96, "+3": -3.06, "+2": -1.92, "+1": null, "0": null, "-1": 7.3, "-2": 11.35}, "formation_energy_with_fermi_level_in_mid_gap_eV": null, "growth_for_these_energies": {"favours_the_defect": "most", "chemical_potentials_from_elements_at_0_K_eV": {"C": 0.0, "O": -4.27}, "in_equilibrium_with": ["the phases into which the crystal would decompose, in its place", "elemental C", "solid LaBO₃ from the Materials Project", "solid La₄B₁₄O₂₇ from the Materials Project", "solid B₆O from the Materials Project"]}, "unpaired_electrons": {"+4": 0, "+2": 0, "+1": null, "0": 0, "-1": 1, "-2": 0}, "capture_of_a_carrier": {"charge_before": -2, "captures": "hole", "zero_phonon_line_eV": 4.04, "relaxation_energy_eV": 1.09, "mean_phonon_energy_meV": 112, "huang_rhys_factor": 9.7, "classical_barrier_to_nonradiative_capture_eV": 1.99, "emission_peak_if_radiative_eV": 2.95, "emission_width_at_300_K_eV": 0.84}}, "ground_state": {"method": "r²SCAN", "program": "our DFT code", "energy_above_hull_meV_per_atom": 7, "magnetic_order": "none"}, "notes_on_the_results": {"notes": ["Charges from +4 to −2 were calculated, in a supercell of 80 atoms whose images lie 9.9 Å apart. There, at one mean-value k-point, away from Γ, VASP relaxed 25 defect structures with PBEsol, and then, with r²SCAN, the best at each charge that the defect held. A relaxation stops, often at its first step in the second functional, once it is predicted to gain under 4 meV more in the first or 8 meV in the second, and that gain is counted. One that runs out of steps may have up to 50 meV left. The size correction (after Kumagai and Oba) uses a static permittivity of 8.1 to 9.5 by axis. Of three sites it is on the one that is lowest at a charge of −2, by 0.97 and 1.08 eV in PBEsol. Its other charges were started only there, and on another site its levels may differ.", "Aligned by the mean electrostatic potential, HSE06's valence-band top lies 0.85 eV below r²SCAN's, and its conduction-band bottom 1.03 eV above r²SCAN's, whose gap is 5.52 eV with the supercell's settings. Unless it is said below, a deep level stays put while those edges move, so its depth changes by that edge's shift.", "The formation energies and levels are from single points in our DFT code with r²SCAN, at the same k-point, on the structures that VASP relaxed: the perfect cell's and the defect's at charges of +4, +3, +2, +1, 0, −1 and −2. The elements' energies are our DFT code's too, as the chemical potentials are. The structures, the spins, the orbitals that decide which states count and the relaxation that follows a capture are VASP's. So are r²SCAN's own gap and band edges above, and the energy by which the perfect crystal traps a carrier, which therefore compares only roughly with the energies here.", "The level (+4/+2) takes more than one electron at once (negative U), and there the charge +3 lies 0.38 eV higher.", "At a charge of −2, it has 3 B at 1.47 to 1.63 Å, where O had 2 B at 1.38 to 1.45 Å, and lies 0.5 Å off the site, and one O atom has moved 1.0 Å off its site. At a charge of −1, with one unpaired electron and 60% of the atoms' spin on one C, it has 3 B at 1.52 to 1.63 Å, where O had 2 B at 1.38 to 1.45 Å, and lies 0.6 Å off the site, and one O atom has moved 0.9 Å off its site. At a charge of +1, with one unpaired electron and 61% of the atoms' spin on one C, it has 1 O at 1.44 Å and 2 B at 1.51 to 1.57 Å, where O had 2 B at 1.38 to 1.45 Å, and lies 0.4 Å off the site, and one B atom has moved 0.8 Å off its site. At a charge of +2, it has 1 O at 1.27 Å and 2 B at 1.57 to 1.63 Å, where O had 2 B at 1.38 to 1.45 Å, and lies 0.7 Å off the site, and one B atom has moved 1.0 Å off its site. At a charge of +4, it has 2 O at 1.22 to 1.42 Å and 1 B at 1.58 Å, where O had 2 B at 1.38 to 1.45 Å (of which 1 B is now 2.52 Å away), and lies 1.1 Å off the site, and one O atom has moved 2.0 Å towards the defect's site.", "At a charge of 0 it or the atoms near it can rearrange, but the best such structure that was found misses being stable by 0.11 eV where it comes nearest: it has 2 B at 1.47 to 1.56 Å, where O had 2 B at 1.38 to 1.45 Å.", "These energies put the crystal 7 meV per atom above its competing phases of other formulas, which is within the functional's error, so it is taken as level with them, which narrows the chemical potentials' range or fixes them.", "At a charge of −2 the defect can capture a hole from the valence-band top, which frees 4.04 eV. The atoms then move, by 2.1 amu^½ Å in mass-weighted distance, and give 1.09 eV to phonons, so the emission peaks at 2.95 eV. Of that relaxation, 0.43 eV is the correction for the cell's size, mostly for the ions' polarisation beyond it. The motion and its forces are only those within the cell. By the forces that set off that motion, the phonons' mean energy is 112 meV, and so the Huang–Rhys factor is 9.7. That makes the band 0.82 eV wide at half its height in the cold, and 0.84 eV at 300 K. The two states' parabolas cross 2.0 eV up, which is the classical barrier to capture without light. Any error in HSE06's gap passes into these energies. Stiff modes rule the phonons' mean energy, so the Huang–Rhys factor is a lower bound. The hole is taken from its band's edge, though by this method it first traps itself in this crystal, by 0.64 eV, which would lower the zero-phonon line by as much. In our tests in GaN, this method's emission peaks were 0.15 to 0.9 eV too low.", "Much of the conduction-band bottom lies on La, whose 4f levels r²SCAN misplaces, so the defect's levels are less sure than usual.", "The closed shell at a charge of 0 came out unstable beside a stable open one, from whose structure it wasn't started. So a lower form or spin of it may have been missed, and its energy and levels aren't settled. That charge may be the lowest in mid-gap, so the energy there isn't settled.", "These numbers aren't settled, and are only for information. With the Fermi level at the valence-band top, the formation energy came out at 4.26 eV at a charge of 0.", "O₂ is taken as no richer than at 1000 K and 1 bar, and all else is at 0 K. With the Fermi level near enough to the valence-band top, or less than 1.72 eV below the conduction-band bottom, its energy is below zero, so it would form until it had pushed the Fermi level back.", "The size correction reaches 3.1 eV, so the energy at a charge of +4 and +3 is less sure. No charge more positive than +4 was calculated, though it may reach one, so a level may be missing, and the formation energy too high. Only the nearest neighbours are listed, so longer bonds may be left out. HSE06 often makes so wide a gap too narrow, by a few tenths of an eV or, in the widest, by over 2 eV, so levels may lie further from one edge or both than is given, and one just inside the true gap may be missed. The edges' error also passes into the formation energies of charged states, and of those with a shallow or localised carrier.", "Another form of this crystal is 5 meV per atom lower, so this one may be unstable to a distortion that this supercell can't hold.", "With two or more holes, this defect may have a lower structure than the search found, since the atoms around it can then bond or move in more ways than were tried. So the values that this is likeliest to change aren't given, and the others are for the structures that were found."]}, "run_times": {"this_property": ["Our DFT code, r²SCAN single point, 9 runs: from 12 s (20 atoms, 48 k-points) to 61 s (80 atoms, 1 k-point, spin-polarised, charged cell) on 4 vCPUs, summing to 5.8 min.", "Our DFT code, HSE06 single point with band energies (20 atoms, 3×3×3 k-mesh, bands at 2 k-points): 50 s on 16 vCPUs (AMD EPYC).", "Our DFT code, r²SCAN single point with band energies (20 atoms, 100 k-points, bands at 4 k-points): 13 s on 4 vCPUs (AMD EPYC).", "Our DFT code, r²SCAN DFPT Γ-point phonons, permittivity and Born charges with their ground state (20 atoms, 48 k-points, further k-points of its own for the field's response): 25 s on 16 vCPUs (AMD EPYC).", "pydefect, finite-size charge corrections, 31 runs: 1 to 3 s each on 4 vCPUs, summing to 67 s.", "Its runs, timed or not, include those on the perfect crystal, and any on an element, but not those behind its hull of competing phases."]}}